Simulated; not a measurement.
{"formula": "Ba2CdS3", "space_group": "Pnma", "property": "band gap", "method": {"name": "HSE06, without phonons or spin–orbit coupling, but for the values that name the coupling", "program": "dft", "known_error": "In our tests on 150 semiconductors to which it gave 1 to 4 eV, HSE06 missed the measured gap by 0.3 eV on average, and was up to about 1 eV too narrow in ionic ones."}, "structure": {"cell": {"a": 8.924, "b": 4.345, "c": 17.258}, "sites": [["Ba", "4c", 0.0785, 0.25, 0.2145], ["Ba", "4c", 0.2361, 0.25, 0.9578], ["Cd", "4c", 0.1215, 0.25, 0.6311], ["S", "4c", 0.0149, 0.25, 0.4038], ["S", "4c", 0.1847, 0.25, 0.775], ["S", "4c", 0.3803, 0.25, 0.5722]], "relaxed_in": "r²SCAN+rVV10", "starting_structure": "a measured one from the Crystallography Open Database"}, "values": {"band_gap_eV": 3.16, "gap_type": "direct", "valence_top_at": "Γ", "conduction_bottom_at": "Γ", "least_direct_gap_eV": 3.16, "band_gap_with_spin_orbit_eV": 3.14}, "ground_state": {"method": "r²SCAN+rVV10", "program": "dft", "energy_above_hull_meV_per_atom": 0, "band_gap_eV": 2.56, "magnetic_order": "none"}, "notes_on_the_results": {"notes": ["The gap with spin–orbit coupling is HSE06's, less the 0.02 eV that the coupling takes from the gap in r²SCAN on this structure."]}, "run_times": {"this_property": ["HSE06 single point with band energies (24 atoms, 18 k-points, bands at 6 k-points): 48 s on 32 vCPUs (AMD EPYC).", "r²SCAN single point (24 atoms, 16 k-points): 19 s on 4 vCPUs (AMD EPYC).", "r²SCAN single point (24 atoms, 72 k-points): 17 s on 16 vCPUs (AMD EPYC).", "r²SCAN single point with band energies (24 atoms, 16 k-points, bands at 32 k-points): 17 s on 16 vCPUs (AMD EPYC).", "r²SCAN single point with band energies (24 atoms, 16 k-points, bands at 4 k-points): 21 s on 4 vCPUs (AMD EPYC).", "r²SCAN+SOC single point with band energies (24 atoms, 16 k-points, with a search for the band edges over many further k-points): 39 s on 16 vCPUs (AMD EPYC).", "Together these used 48 vCPU-minutes.", "Of these, the runs added for a study of the band edges with spin–orbit coupling (methods run: r²SCAN, r²SCAN+SOC) used 22 vCPU-minutes.", "A calculation may also rest on runs that weren't added for it."]}}